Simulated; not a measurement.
{"series": "Capture at the (0/-1) level of Pt on a group-IV site, in several hosts", "what_changes": "the host", "about": "These values are gathered from the members' own records, and the series may have further members that aren't given here. A pair of members is compared in the methods that have both. The methods disagree on it if two put it in opposite orders, each by more than any stated margin, and it's otherwise too close to tell if one is within that margin. Signs are counted likewise. A percentage is null where the mean size is within the margin. Agreement between methods doesn't show that they're right.", "quantities": [{"quantity": "the level above the valence band, in eV", "methods_and_checks": ["DFT, in supercells of 120 to 224 sites, with the screened hybrid HSE06, r²SCAN with 1/ε∞ of exact exchange (DD-r²SCAN), the middle-range hybrid HISS and plain r²SCAN. Each has its own band edges and its own curves, along the line between the two charges' minima. A small v is a vacancy. HSE06's levels passed their lab check, missing 55 measured ones, mostly in Si, Ge and GaN, by 0.13 eV on average (10% of the gap), while HISS's and r²SCAN's failed it. HSE06's differences within a host missed by 0.14 eV, nearly their own mean size, its only three in oxides were about 0.4 eV too shallow, and no gate oxide or silicon nitride was checked."], "members": [{"member": "Pt_Ge in germanium", "note": "Its own record has further notes.", "HSE06": 0.48, "DD-r²SCAN": 0.46, "HISS": 0.57}, {"member": "Pt_Si in SiGe, ordered as zinc blende (the real alloy is random)", "note": "Its own record has further notes. The search for starts, in HSE06 or r²SCAN, met a state well under its own lowest Pt_Si(0), at this charge or another, in which the host had rearranged further or another defect had formed. That state wasn't taken as a start. The search for starts, in HSE06 or r²SCAN, met a state well under its own lowest Pt_Si(-1), at this charge or another, in which the host had rearranged further or another defect had formed. That state wasn't taken as a start.", "HSE06": 0.66, "DD-r²SCAN": 0.68, "HISS": 0.81, "r²SCAN": 0.53}, {"member": "Pt_Si in silicon", "note": "Its own record has further notes.", "HSE06": 0.89, "DD-r²SCAN": 0.86, "HISS": 1.03, "r²SCAN": 0.69}, {"member": "Pt_Si in 3C-SiC", "note": "Its own record has further notes.", "HSE06": 1.74, "DD-r²SCAN": 1.84, "HISS": 1.96}, {"member": "Pt_Si in 4H-SiC", "note": "It lies on the hexagonal site of Si. Its own record has further notes.", "HSE06": 1.7, "DD-r²SCAN": 1.81, "HISS": 1.91, "r²SCAN": 1.39}]}, {"quantity": "the mean of the two charges' relaxation energies, in eV", "methods_and_checks": ["DFT, in supercells of 120 to 224 sites, with the screened hybrid HSE06, r²SCAN with 1/ε∞ of exact exchange (DD-r²SCAN), the middle-range hybrid HISS and plain r²SCAN. Each has its own band edges and its own curves, along the line between the two charges' minima. A small v is a vacancy. These missed their lab check: 20 in HSE06, mostly in GaN, were too large by 0.17 eV on average (53% of their mean), as an offset and not a factor, though changes within a host were good to 28%."], "members": [{"member": "Pt_Ge in germanium", "note": "Its own record has further notes."}, {"member": "Pt_Si in SiGe, ordered as zinc blende (the real alloy is random)", "note": "Its own record has further notes.", "HISS": 0.18}, {"member": "Pt_Si in silicon", "note": "Its own record has further notes."}, {"member": "Pt_Si in 3C-SiC", "note": "Its own record has further notes.", "HSE06": 0.29, "DD-r²SCAN": 0.29, "HISS": 0.32, "r²SCAN": 0.26}, {"member": "Pt_Si in 4H-SiC", "note": "It lies on the hexagonal site of Si. Its own record has further notes.", "HSE06": 0.3, "DD-r²SCAN": 0.3, "HISS": 0.32, "r²SCAN": 0.27}]}, {"quantity": "the classical barrier to capturing an electron, in eV, where the level is in the gap and the curves give one under 2.5", "methods_and_checks": ["DFT, in supercells of 120 to 224 sites, with the screened hybrid HSE06, r²SCAN with 1/ε∞ of exact exchange (DD-r²SCAN), the middle-range hybrid HISS and plain r²SCAN. Each has its own band edges and its own curves, along the line between the two charges' minima. A small v is a vacancy. These missed their lab check: half of 16 in HSE06 were 0.12 to 2.3 eV where the measured activation energy is under 0.09, so a high one doesn't show that the real capture is slow."], "members": [{"member": "Pt_Ge in germanium", "note": "Its own record has further notes. HSE06's, DD-r²SCAN's and HISS's rest on an extended curve."}, {"member": "Pt_Si in SiGe, ordered as zinc blende (the real alloy is random)", "note": "Its own record has further notes. HSE06's and r²SCAN's rest on an extended curve.", "r²SCAN": 0.02}, {"member": "Pt_Si in silicon", "note": "Its own record has further notes. HSE06's, DD-r²SCAN's, HISS's and r²SCAN's rest on an extended curve.", "HSE06": 0.02, "HISS": 0.1, "r²SCAN": 0.0}, {"member": "Pt_Si in 3C-SiC", "note": "Its own record has further notes.", "HSE06": 0.03, "r²SCAN": 0.0}, {"member": "Pt_Si in 4H-SiC", "note": "It lies on the hexagonal site of Si. Its own record has further notes."}]}, {"quantity": "the classical barrier to capturing a hole, in eV, where the level is in the gap and the curves give one under 2.5", "methods_and_checks": ["DFT, in supercells of 120 to 224 sites, with the screened hybrid HSE06, r²SCAN with 1/ε∞ of exact exchange (DD-r²SCAN), the middle-range hybrid HISS and plain r²SCAN. Each has its own band edges and its own curves, along the line between the two charges' minima. A small v is a vacancy. These missed their lab check: half of 16 in HSE06 were 0.12 to 2.3 eV where the measured activation energy is under 0.09, so a high one doesn't show that the real capture is slow."], "members": [{"member": "Pt_Ge in germanium", "note": "Its own record has further notes. HSE06's is not found, as the level stops moving."}, {"member": "Pt_Si in SiGe, ordered as zinc blende (the real alloy is random)", "note": "Its own record has further notes. HSE06's, DD-r²SCAN's, HISS's and r²SCAN's rest on an extended curve."}, {"member": "Pt_Si in silicon", "note": "Its own record has further notes. HSE06's is not found, as the level stops moving."}, {"member": "Pt_Si in 3C-SiC", "note": "Its own record has further notes. HSE06's, DD-r²SCAN's, HISS's and r²SCAN's rest on an extended curve."}, {"member": "Pt_Si in 4H-SiC", "note": "It lies on the hexagonal site of Si. Its own record has further notes. HSE06's, DD-r²SCAN's, HISS's and r²SCAN's rest on an extended curve."}]}]}